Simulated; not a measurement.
{"material": "amorphous SiO₂/largely crystalline HfO₂ with an oxide layer of 75% Pr and 25% P", "family": "dipole layers between amorphous silica and largely crystalline hafnia", "design": {"dopant": "Pr", "codopant": "P", "share": 25}, "added_cations_1e14_per_cm2": {"P": 1.81, "Pr": 5.44}, "method": "Learned potentials made this structure. NEP89 quenched the two films, and PET-MAD relaxed them, and then, with every mass set to 25 u, melted the middle of the stack at 5000 K, held it at 3200 K for 4.5 ps, cooled it to 1400 K in 9 ps and then to 100 K, and relaxed it. r²SCAN in our DFT code at 500 eV (PAW, Γ point, dipole correction) then relaxed it for up to 12 steps, towards 0.12 eV/Å. Atoms tagged 0 stayed where the potentials put them, and those tagged 2 moved as one body. The undoped stacks' and crystalline oxides' values were calculated beforehand in our DFT code, with the same PAW files. A threshold shift is the vacuum step of a blank, which is the same stack with a layer of HfO₂, less this stack's. The learned potential is poor for open 4f shells, so it melted La in place of Pr, and only the DFT relaxation tells the two apart. There Pr is trivalent, with its 4f electrons held in the core, so their levels are left out of the gap. In trials with P alone, no chain of bonds joined the silica to the hafnia in 3 of 16 cells. The shift of such a cell is that of two separate faces with the oxide between them, and not of a bonded gate stack.", "check_against_measurements": "This method missed its check: for six elements, differences between mean shifts were 0.32 V off, where 0.25 was allowed and predicting no change gives 0.44. That supports a large change's direction, and not its size. The other quantities are unchecked. No measured shift was compared for P. No measured shift was compared for Pr.", "limits": "There is no silicon channel, gate metal or fixed charge, and the layer was put at the interface by hand. The potentials have no explicit long-range electrostatics. PET-MAD's energies favour large dipoles more than r²SCAN's do, so it probably exaggerates differences between layers. The slab's free faces can set its gap. The melt's height is fixed by an assumed volume for each oxide, which the added thickness mostly repeats.", "note": "This is one small glass. Its step scatters from glass to glass by 0.6 to 1.2 V, depending on the layer, so only the mean of many is a prediction. A state's shares are as our DFT code divides it among the atoms, and another division would give other shares.", "caution": "Some of these results are doubtful; see the notes after them.", "zero_of_the_shifts": "The blank only adds HfO₂ to HfO₂, which should shift nothing, yet its vacuum step lies 0.26 ± 0.05 V from that of the stack with no layer, for an unknown cause. So the zero of these shifts is unsure by about that much, and those from the blank were mostly more negative than the measured ones.", "threshold_shift_of_all_cells_V": {"mean": -0.484, "standard_error": 0.085, "cells": 127, "mean_from_the_stack_with_no_layer": -0.223}, "r2SCAN": {"vacuum_step_hafnia_less_silica_eV": -0.904, "slab_gap_eV": 4.143, "highest_filled_state_shares": {"O": 0.95, "Si": 0.04, "Hf": 0.0, "P": 0.0, "Pr": 0.01}, "lowest_empty_state_shares": {"O": 0.49, "Si": 0.0, "Hf": 0.5, "P": 0.0, "Pr": 0.0}, "threshold_shift_V": 0.45, "largest_force_left_eV_per_angstrom": 0.055, "dopants": {"P": {"effective_coordination_number": 3.98, "oxygen_bond_angstrom": 1.542, "share_of_its_oxygens_on_Si": 0.0, "share_of_its_oxygens_on_Hf": 0.62}, "Pr": {"effective_coordination_number": 6.0, "oxygen_bond_angstrom": 2.453, "share_of_its_oxygens_on_Si": 0.56, "share_of_its_oxygens_on_Hf": 0.44}}, "Si_O_Si_bridges": 42, "oxygens_on_one_Si": 12, "O_O_bonds": 0}, "structure_from_the_learned_potentials": {"cell_angstrom": [10.5, 10.5, 30.0], "elements": "O O Si Si Si O O O Si O O Si O O Si O Si O Si Si O O O O O Si O Si O O O O Si O Si Si O O Si O O O O Si O O O O O O Si O O Si O O O O O O Si O Si O Si Si O O O Si Si O O O O O O O Hf O O Hf O Hf O Hf Hf O Hf O Hf Hf O O Hf O O O Hf O O O O O O Hf O O Hf O O Hf O O Hf O Hf O Hf O Hf Hf Hf O Hf O Hf O O O Hf O O O O O O O O O Hf O O Hf O O P O O O O Pr P Pr O O Pr O Pr O Pr O O O Pr O", "tags": "1110001110011001101110100001111000000010001001111010111100111110101110002211112111212211122112112221222112211121111121111221221112121211221111121111111111111111111111", "positions_angstrom": [[1.961, 8.296, 11.602], [4.411, 3.994, 14.678], [0.547, 5.862, 11.054], [5.177, 0.056, 6.95], [10.236, 8.836, 7.336], [8.065, 0.122, 8.649], [10.386, 2.027, 12.246], [1.377, 0.013, 10.526], [8.94, 1.24, 12.127], [1.141, 4.42, 7.729], [4.697, 5.555, 5.769], [1.058, 3.005, 11.689], [10.262, 1.362, 9.202], [2.021, 5.082, 5.364], [1.091, 3.98, 6.163], [1.264, 6.16, 12.487], [6.432, 8.533, 16.408], [6.965, 6.523, 6.912], [9.402, 10.492, 9.545], [4.876, 4.856, 9.594], [1.231, 6.281, 9.648], [5.476, 10.496, 8.513], [7.983, 6.864, 9.274], [4.266, 1.364, 6.551], [8.49, 2.088, 6.92], [3.159, 6.142, 5.895], [2.283, 10.496, 5.579], [5.178, 10.084, 10.057], [9.684, 6.675, 11.186], [2.149, 3.317, 12.821], [5.152, 6.256, 10.375], [9.384, 10.019, 6.54], [2.674, 8.983, 6.093], [4.204, 9.258, 6.67], [2.622, 1.268, 6.563], [8.585, 3.684, 6.576], [8.774, 4.814, 7.757], [2.877, 6.382, 7.482], [1.352, 1.23, 9.483], [6.706, 0.15, 6.343], [2.934, 7.616, 5.211], [1.292, 8.655, 6.924], [3.169, 10.414, 12.547], [8.154, 0.487, 7.071], [1.854, 2.555, 5.984], [9.072, 10.45, 11.13], [3.266, 4.693, 9.405], [7.838, 2.202, 11.404], [5.552, 3.642, 10.506], [9.471, 7.399, 7.143], [6.999, 3.584, 11.368], [7.084, 4.106, 5.985], [7.979, 4.674, 10.704], [2.585, 9.715, 11.216], [5.327, 0.826, 11.045], [6.785, 9.02, 14.9], [10.009, 3.853, 5.73], [5.543, 4.683, 8.133], [5.956, 8.773, 10.692], [7.22, 6.847, 11.88], [8.21, 6.267, 10.746], [4.987, 7.322, 12.905], [1.413, 7.754, 13.011], [2.164, 1.002, 8.123], [5.704, 7.368, 11.465], [2.068, 5.464, 8.545], [1.922, 2.437, 10.406], [3.647, 9.519, 10.028], [6.481, 3.86, 12.861], [8.352, 6.4, 7.775], [6.032, 5.204, 6.659], [10.206, 9.215, 8.916], [9.306, 3.312, 23.144], [1.8, 10.172, 22.526], [2.03, 1.789, 20.979], [3.404, 5.786, 16.646], [9.78, 3.102, 19.197], [5.137, 7.203, 19.101], [3.243, 8.573, 22.974], [7.74, 1.544, 17.549], [7.051, 9.04, 20.631], [1.84, 5.075, 17.728], [9.885, 8.656, 24.789], [5.674, 3.832, 21.591], [1.831, 1.577, 24.45], [3.012, 1.536, 22.788], [8.838, 5.007, 19.324], [4.956, 5.711, 21.834], [3.37, 1.712, 19.369], [4.06, 3.354, 22.94], [8.618, 1.393, 22.94], [1.55, 7.007, 20.486], [2.701, 8.843, 16.524], [6.742, 4.728, 23.685], [5.835, 10.2, 21.78], [0.371, 5.524, 19.15], [9.697, 7.006, 22.903], [7.144, 7.719, 24.716], [5.868, 6.592, 23.764], [3.02, 1.187, 17.399], [9.811, 10.147, 22.649], [1.436, 3.528, 22.651], [1.912, 8.624, 24.604], [7.121, 1.85, 21.428], [2.529, 7.586, 14.148], [0.557, 6.899, 24.364], [1.654, 6.788, 22.666], [7.251, 4.885, 20.815], [6.355, 7.043, 20.566], [8.124, 6.9, 19.405], [1.823, 5.003, 24.674], [0.532, 10.476, 20.828], [9.839, 1.686, 21.258], [9.069, 4.992, 17.197], [9.019, 8.666, 18.865], [0.061, 8.479, 20.373], [8.651, 5.216, 22.905], [5.786, 7.002, 16.27], [0.9, 3.678, 20.603], [9.254, 0.072, 19.46], [3.796, 2.523, 16.028], [2.954, 5.149, 22.965], [0.443, 3.361, 24.345], [4.511, 0.518, 20.552], [8.313, 8.515, 23.31], [9.827, 1.396, 24.632], [8.391, 1.827, 19.677], [9.78, 4.872, 21.201], [2.126, 3.426, 18.923], [7.31, 10.309, 23.308], [4.006, 7.51, 17.506], [9.847, 5.186, 24.685], [9.836, 4.442, 14.833], [5.328, 8.364, 22.527], [7.406, 6.916, 22.367], [2.945, 8.268, 21.054], [3.873, 6.739, 24.026], [4.239, 10.496, 23.212], [0.298, 4.284, 11.073], [2.418, 6.894, 18.674], [1.48, 10.151, 17.25], [4.63, 3.131, 20.151], [2.294, 5.13, 20.98], [0.619, 10.246, 24.238], [10.418, 8.804, 17.498], [8.753, 6.635, 15.317], [6.833, 2.812, 17.367], [2.043, 3.562, 16.174], [0.618, 6.013, 16.228], [7.234, 3.573, 18.668], [5.114, 9.273, 16.949], [4.305, 2.161, 12.519], [9.664, 5.557, 15.899], [9.209, 9.112, 15.097], [4.15, 1.181, 14.678], [0.21, 0.53, 15.955], [2.374, 5.164, 14.453], [0.08, 8.429, 13.527], [4.194, 9.266, 14.433], [1.693, 0.048, 19.219], [9.379, 2.25, 15.407], [7.759, 8.761, 17.296], [5.327, 2.516, 17.438], [8.631, 0.863, 13.673], [6.299, 5.535, 14.445], [7.166, 3.455, 16.027]]}, "structure_after_r2SCAN": {"cell_angstrom": [10.5, 10.5, 30.0], "elements": "O O Si Si Si O O O Si O O Si O O Si O Si O Si Si O O O O O Si O Si O O O O Si O Si Si O O Si O O O O Si O O O O O O Si O O Si O O O O O O Si O Si O Si Si O O O Si Si O O O O O O O Hf O O Hf O Hf O Hf Hf O Hf O Hf Hf O O Hf O O O Hf O O O O O O Hf O O Hf O O Hf O O Hf O Hf O Hf O Hf Hf Hf O Hf O Hf O O O Hf O O O O O O O O O Hf O O Hf O O P O O O O Pr P Pr O O Pr O Pr O Pr O O O Pr O", "tags": "1110001110011001101110100001111000000010001001111010111100111110101110002211112111212211122112112221222112211121111121111221221112121211221111121111111111111111111111", "positions_angstrom": [[1.985, 8.295, 11.552], [4.307, 4.043, 14.532], [0.488, 5.844, 11.016], [5.177, 0.056, 6.95], [10.236, 8.836, 7.336], [8.065, 0.122, 8.649], [10.348, 2.019, 12.255], [1.326, -0.002, 10.487], [8.907, 1.221, 12.091], [1.141, 4.42, 7.729], [4.697, 5.555, 5.769], [1.005, 2.998, 11.667], [10.243, 1.372, 9.181], [2.021, 5.082, 5.364], [1.091, 3.98, 6.163], [1.209, 6.183, 12.429], [6.332, 8.469, 16.213], [6.965, 6.523, 6.912], [9.404, 10.492, 9.538], [4.846, 4.824, 9.576], [1.199, 6.275, 9.627], [5.476, 10.496, 8.513], [7.944, 6.866, 9.261], [4.266, 1.364, 6.551], [8.49, 2.088, 6.92], [3.159, 6.142, 5.895], [2.283, 10.496, 5.579], [5.172, 10.097, 10.059], [9.615, 6.634, 11.164], [2.098, 3.34, 12.785], [5.101, 6.227, 10.349], [9.384, 10.019, 6.54], [2.674, 8.983, 6.093], [4.204, 9.258, 6.67], [2.622, 1.268, 6.563], [8.585, 3.684, 6.576], [8.774, 4.814, 7.757], [2.877, 6.382, 7.482], [1.33, 1.23, 9.466], [6.706, 0.15, 6.343], [2.934, 7.616, 5.211], [1.292, 8.655, 6.924], [3.115, 10.47, 12.482], [8.154, 0.487, 7.071], [1.854, 2.555, 5.984], [9.073, 10.424, 11.119], [3.24, 4.666, 9.392], [7.853, 2.177, 11.306], [5.493, 3.593, 10.469], [9.471, 7.399, 7.143], [6.954, 3.518, 11.309], [7.084, 4.106, 5.985], [7.898, 4.642, 10.639], [2.556, 9.732, 11.168], [5.364, 0.808, 11.067], [6.67, 8.922, 14.693], [10.009, 3.853, 5.73], [5.543, 4.683, 8.133], [5.913, 8.743, 10.662], [7.151, 6.792, 11.861], [8.147, 6.227, 10.718], [4.923, 7.285, 12.86], [1.377, 7.781, 12.949], [2.164, 1.002, 8.123], [5.646, 7.346, 11.427], [2.068, 5.464, 8.545], [1.9, 2.42, 10.411], [3.628, 9.574, 9.988], [6.44, 3.76, 12.803], [8.352, 6.4, 7.775], [6.032, 5.204, 6.659], [10.206, 9.215, 8.916], [9.079, 3.371, 22.968], [1.573, 10.231, 22.349], [1.773, 1.854, 20.821], [3.267, 5.763, 16.535], [9.599, 3.16, 19.035], [4.937, 7.291, 18.962], [3.015, 8.632, 22.798], [7.666, 1.648, 17.293], [6.846, 9.088, 20.5], [1.648, 5.124, 17.563], [9.657, 8.715, 24.613], [5.451, 3.889, 21.389], [1.604, 1.636, 24.274], [2.784, 1.595, 22.611], [8.654, 5.081, 19.115], [4.742, 5.768, 21.668], [3.124, 1.788, 19.22], [3.833, 3.413, 22.764], [8.39, 1.452, 22.763], [1.36, 7.067, 20.299], [2.598, 8.908, 16.383], [6.514, 4.787, 23.508], [5.612, 10.251, 21.618], [0.173, 5.61, 18.985], [9.47, 7.065, 22.727], [6.916, 7.778, 24.539], [5.641, 6.651, 23.588], [2.89, 1.254, 17.262], [9.584, 10.206, 22.473], [1.208, 3.587, 22.474], [1.684, 8.683, 24.428], [6.9, 1.94, 21.243], [2.497, 7.598, 14.079], [0.33, 6.958, 24.188], [1.427, 6.847, 22.489], [7.018, 4.957, 20.592], [6.181, 7.08, 20.386], [7.946, 6.966, 19.195], [1.596, 5.062, 24.497], [0.315, 10.538, 20.654], [9.602, 1.739, 21.081], [9.039, 4.955, 16.97], [8.888, 8.722, 18.67], [-0.127, 8.544, 20.195], [8.423, 5.275, 22.729], [5.69, 6.94, 16.164], [0.676, 3.741, 20.445], [9.03, 0.13, 19.264], [3.661, 2.595, 15.877], [2.727, 5.208, 22.789], [0.215, 3.42, 24.168], [4.258, 0.635, 20.453], [8.086, 8.574, 23.134], [9.599, 1.454, 24.456], [8.2, 1.897, 19.495], [9.542, 4.931, 21.016], [1.899, 3.478, 18.77], [7.083, 10.368, 23.132], [3.861, 7.512, 17.333], [9.62, 5.245, 24.509], [9.788, 4.505, 14.585], [5.1, 8.423, 22.351], [7.183, 6.972, 22.198], [2.72, 8.353, 20.88], [3.645, 6.798, 23.849], [4.011, 10.556, 23.036], [0.241, 4.265, 11.033], [2.248, 6.94, 18.505], [1.358, 10.208, 17.076], [4.418, 3.217, 19.933], [2.078, 5.189, 20.806], [0.391, 10.304, 24.062], [10.287, 8.857, 17.312], [8.619, 6.65, 15.136], [6.744, 2.905, 17.111], [1.856, 3.591, 16.032], [0.507, 6.1, 16.012], [7.093, 3.662, 18.426], [5.02, 9.244, 16.723], [4.237, 2.203, 12.474], [9.577, 5.588, 15.671], [9.107, 9.17, 14.971], [4.059, 1.221, 14.589], [0.095, 0.559, 15.786], [2.278, 5.2, 14.347], [0.051, 8.477, 13.438], [4.128, 9.311, 14.34], [1.467, 0.136, 19.041], [9.309, 2.346, 15.274], [7.653, 8.773, 17.084], [5.251, 2.592, 17.176], [8.551, 0.853, 13.63], [6.246, 5.59, 14.267], [7.099, 3.562, 15.788]]}, "notes_on_the_results": {"known_limit": "Where our DFT code holds a lanthanide's 4f shell in the core, it uses pslibrary's PAW files with an added f projector. That projector was set by agreement with VASP, so a repeat in VASP isn't wholly independent. "}, "run_times": ["melt and quench of 2 cells with the learned potential PET-MAD, 64 runs (166 atoms): 2,110 to 5,185 s each on 4 vCPUs (AMD EPYC, Intel Xeon).", "r²SCAN relaxation in our DFT code, 127 runs (166 atoms): 153 to 1,042 s each on 16 vCPUs (AMD EPYC, Intel Xeon).", "HSE06 single point in our DFT code, 4 runs (166 atoms): 473 to 722 s each on 16 vCPUs (AMD EPYC)."]}